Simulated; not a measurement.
{"film": "amorphous InGaZnO₄ of low density (4.75 g/cm³)", "defect": "one added H", "method": "Plane-wave PAW DFT in VASP 6.6.1, with the potentials In_d, Ga_d_GW, Zn, O and H, at 450 eV, in a periodic amorphous cell of about 72 metal atoms, made self-consistent at the one k-point (¼, ¼, ¼). Each run begins with a rough one in PBEsol, which in a charged cell gives a BRMIX warning, as it starts from neutral atoms. Every run is a single point at a structure that r²SCAN relaxed in our DFT code, in a cell that a learned potential had quenched. A defect's structure is a minimum from a search about one site. It needn't be the lowest there, nor its charge the stable one. The cell has one defect for about 100 O, and a uniform background cancels any charge. Its O are matched to the perfect film's by the least movement, which also names any vacant site, and a distance from the defect is from the nearest of that site and its H. The O K edge is the absorption of X-rays by one O's 1s electron, in the dipole approximation, as the mean of three polarisations. The cell is made self-consistent, without spin, with a whole 1s electron or half of one taken from that O and from the cell, in the meta-GGA r²SCAN or LAK. With that density held, the empty levels are found at four special k-points. A line's energy is its level, plus the cost in total energy of the whole hole in the same functional, plus one constant for each method, which puts crystalline ZnO's highest peak at 537.6 eV, the median of seven published spectra, which span 1.1 eV. Lines are Gaussians, 1 eV wide at half height, and there are no vibrations or excitations of a second electron. Everything is for 528 to 548 eV. The edge is where the cross-section first reaches 0.25 Mb, the mean energy is weighted by it, and a peak is a maximum that stands out by 3% of the highest. An initial-state shift is the depth of r²SCAN's 1s level with no hole, less the mean in the perfect cell. For that, the levels of the half of the atoms that lie furthest from the defect are aligned with the perfect cell's. The O is the hydroxyl's, or at a vacancy the one within 4 Å whose level the vacancy changes most, up or down. It's compared with the O at the same site of the perfect film. A film's spectrum would be the mean over all its O. The initial-state shifts aren't corrected for the charged defect's periodic images or background. In, Ga and Zn count as bonded to O within 2.65, 2.35 and 2.5 Å, and to H within 2.45, 2.2 and 2.25, and H to O within 1.3.", "film's_making": "The film is modelled by 8 cubic, periodic and stoichiometric cells of 168 atoms, with no surface and no hydrogen of their own. A learned potential cooled each from a melt, at 10 K/ps from 1,900 to 700 K, in a swollen box that it then released, which left it less dense, with wider voids. r²SCAN relaxed the cells to zero pressure, though a cube keeps a shear stress of about 1 GPa, and aged them: it put a vacancy (neutral, and +2) or a proton at each O, or a hydride beside each metal atom, relaxed, undid that and relaxed again, and kept any form that was over 0.04 eV lower with no O–O or metal–metal bond. A wider search can still find lower ones. A sputtered or ALD film isn't made so, and its structure may differ.", "known_errors": "At three sites in r²SCAN with a whole hole, a 3×3×3 mesh in place of the four k-points changed the cross-section by 1% on average, and moved the edge and peaks by at most 0.1 eV, though a faint peak can come or go. No larger cell was tried, and no second code has repeated a spectrum.", "lab_check": "Six measured peaks of crystalline β-Ga₂O₃, In₂O₃ and Mg(OH)₂ were compared with our nearest ones. On the scale that we had fixed beforehand, from the highest peaks of ZnO and MgO, r²SCAN's with a whole hole were 1.0 eV off on average, or 30% of the peaks' spacing, which misses our bar of 15%. That matched different peaks of MgO, so after seeing the spectra we set the scale here on ZnO alone. On it the miss is 0.5 eV (15%) with a whole hole in either functional, which is no fresh test. Half a hole does as well on the oxides, but gives no separate first peak in the hydroxide. The heights weren't checked, and we found no measured spectrum of a film like these or of a defect.", "series": "O K edges: added H atoms in amorphous InGaZnO₄ of low density (4.75 g/cm³)", "cell": {"name": "cell 4, site 166", "atoms_with_no_defect": "In24 Ga24 Zn24 O96", "side_Å": 13.71, "film's_density_g/cm³": 4.75}, "charge": "+1", "hydrogen_is": "a hydroxyl", "atoms_within_4_Å_of_the_defect_or_described_below,_by_their_numbers_in_this_cell,_xyz_in_Å": "H 168: 0.00 0.00 0.00; O 139: -0.74 0.51 0.38; O 138: 0.92 -1.64 -1.54; O 113: -0.86 -2.22 0.81; Ga 43: -0.72 0.99 2.24; In 16: -1.23 2.50 -0.25; O 73: 2.50 -1.00 0.91; Ga 25: -0.37 -2.71 -0.87; Zn 49: -2.46 -1.14 1.19; O 90: 2.10 2.35 0.85; O 151: 0.82 0.74 3.12; Zn 70: 2.74 -1.91 -0.76; O 123: 2.87 1.27 -1.47; O 166: -2.06 -0.11 2.80; O 84: 0.31 3.13 -1.50; O 163: -0.91 2.77 1.92; Ga 30: 2.00 2.84 -0.95; In 7: 3.55 0.72 0.48; In 14: 1.98 -0.98 2.92; O 147: -3.16 1.99 -0.91; O 164: -3.69 -1.30 -0.21; Ga 39: 2.04 2.09 2.66; Zn 71: 0.90 -1.79 -3.45", "O": "atom 139", "is": "a hydroxyl's O", "neighbours_(and_how_many_O_each_metal_has)": "Ga at 1.92 Å (4 O), In at 2.15 Å (5 O); H at 0.973 Å", "from_the_defect_Å": 0.97, "in_the_perfect_film": "Ga at 1.85 Å (4 O), Zn at 1.96 Å (4 O), In at 2.04 Å (5 O)", "moved_from_there_Å": 0.15, "initial-state_shift_in_r²SCAN_eV": 1.26, "of_which_the_change_from_the_perfect_film_eV": 1.73, "absorption_in_the_perfect_film": {"cross-section_in_Mb_at_every_0.5_eV_from_528_eV": {"r²SCAN, whole hole": "0.00 0.00 0.00 0.00 0.01 0.04 0.13 0.26 0.39 0.54 0.65 0.71 0.81 0.93 1.03 1.01 0.88 0.73 0.65 0.65 0.61 0.57 0.60 0.61 0.56 0.51 0.50 0.51 0.49 0.46 0.45 0.43 0.41 0.37 0.30 0.27 0.27 0.29 0.32 0.33 0.33", "r²SCAN, half a hole": "0.00 0.00 0.00 0.00 0.02 0.06 0.14 0.25 0.37 0.48 0.55 0.67 0.78 0.86 0.94 1.00 1.07 1.03 0.91 0.82 0.75 0.72 0.74 0.74 0.69 0.65 0.69 0.72 0.67 0.61 0.55 0.52 0.49 0.42 0.36 0.34 0.35 0.37 0.36 0.35 0.36", "LAK, whole hole": "0.00 0.00 0.00 0.00 0.01 0.06 0.15 0.26 0.39 0.53 0.60 0.70 0.84 0.99 1.05 0.97 0.81 0.66 0.61 0.62 0.57 0.56 0.58 0.56 0.51 0.49 0.49 0.51 0.50 0.47 0.44 0.42 0.39 0.33 0.29 0.28 0.29 0.30 0.31 0.31 0.32"}, "peaks_in_eV_(and_Mb)": {"r²SCAN, whole hole": "535.2 (1.04), 539.3 (0.61)", "r²SCAN, half a hole": "536.1 (1.07), 541.4 (0.72)", "LAK, whole hole": "534.9 (1.06)"}, "edge_eV": {"r²SCAN, whole hole": 531.48, "r²SCAN, half a hole": 531.51, "LAK, whole hole": 531.47}, "mean_energy_eV": {"r²SCAN, whole hole": 538.38, "r²SCAN, half a hole": 538.74, "LAK, whole hole": 538.34}}, "absorption_with_the_defect": {"cross-section_in_Mb_at_every_0.5_eV_from_528_eV": {"r²SCAN, whole hole": "0.00 0.00 0.00 0.00 0.00 0.00 0.00 0.00 0.00 0.01 0.05 0.13 0.24 0.46 0.80 1.12 1.38 1.59 1.58 1.36 1.14 0.98 0.77 0.64 0.56 0.50 0.50 0.47 0.38 0.33 0.31 0.32 0.38 0.45 0.45 0.42 0.41 0.40 0.36 0.35 0.36", "r²SCAN, half a hole": "0.00 0.00 0.00 0.00 0.00 0.00 0.00 0.00 0.00 0.02 0.05 0.13 0.23 0.35 0.47 0.57 0.71 0.90 1.16 1.32 1.36 1.52 1.46 1.13 0.91 0.82 0.78 0.68 0.57 0.48 0.42 0.44 0.49 0.52 0.50 0.47 0.46 0.42 0.40 0.40 0.44", "LAK, whole hole": "0.00 0.00 0.00 0.00 0.00 0.00 0.00 0.00 0.00 0.01 0.06 0.14 0.25 0.50 0.89 1.20 1.43 1.59 1.53 1.26 1.04 0.87 0.68 0.60 0.55 0.48 0.46 0.44 0.37 0.34 0.32 0.34 0.41 0.46 0.44 0.40 0.41 0.38 0.35 0.35 0.36"}, "peaks_in_eV_(and_Mb)": {"r²SCAN, whole hole": "536.7 (1.62), 544.8 (0.46)", "r²SCAN, half a hole": "538.7 (1.55), 544.5 (0.52)", "LAK, whole hole": "536.6 (1.60), 544.5 (0.46)"}, "edge_eV": {"r²SCAN, whole hole": 534.02, "r²SCAN, half a hole": 534.08, "LAK, whole hole": 534.0}, "mean_energy_eV": {"r²SCAN, whole hole": 539.3, "r²SCAN, half a hole": 540.02, "LAK, whole hole": 539.24}}, "change_from_the_perfect_film_eV": {"edge": {"r²SCAN, whole hole": 2.54, "r²SCAN, half a hole": 2.57, "LAK, whole hole": 2.53}, "mean energy": {"r²SCAN, whole hole": 0.92, "r²SCAN, half a hole": 1.28, "LAK, whole hole": 0.9}}, "run_times": ["r²SCAN ground state, with core levels and field gradients, in VASP, 2 runs (168 to 169 atoms): 566 to 1,316 s each on 16 vCPUs (Intel Xeon).", "r²SCAN single point with a core hole, and its absorption at that density, in VASP, 2 runs (168 to 169 atoms): 1,839 to 3,388 s each on 16 vCPUs (AMD EPYC, Intel Xeon).", "r²SCAN single point with half a core hole, and its absorption at that density, in VASP, 2 runs (168 to 169 atoms): 1,714 to 2,774 s each on 16 vCPUs (AMD EPYC).", "LAK single point with a core hole, and its absorption at that density, in VASP, 2 runs (168 to 169 atoms): 3,469 to 4,169 s each on 16 vCPUs (AMD EPYC).", "LAK ground state, with core levels and field gradients, in VASP, 2 runs (168 to 169 atoms): 1,324 to 1,383 s each on 16 vCPUs (AMD EPYC)."]}